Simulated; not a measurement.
{"formula": "CuGaTiTe3", "space_group": "P2_1/m", "property": "relaxed structure and formation energy", "method": {"name": "r²SCAN+rVV10", "program": "dft"}, "notes": ["The values with spin–orbit coupling rest on a further run, with no atom moved. All the others leave it out.", "The hull is built from a list of measured and predicted phases of these elements, in the same method. Most of those were relaxed by a learned potential and then loosely by DFT, which in a few left the potential's cell as it was.", "In our tests the cohesive energies of 22 transition metals missed by 0.4 eV per atom on average, and a compound carries its elements' errors in proportion.", "A label such as Te1 counts that element's sites, in the structure's order.", "Our list of phases has no other structure of this formula, so none was compared.", "r²SCAN+rVV10 puts Cu's and Ag's filled d levels too high, so such a compound's gap is typically 0.6 to 1.1 eV too narrow, and can close."], "caution": "Some of these results are doubtful; see the notes after them.", "structure": {"cell": {"a": 8.272, "b": 3.919, "c": 9.573, "beta": 107.98}, "sites": [["Cu", "2e", 0.0793, 0.25, 0.0908], ["Ga", "2e", 0.2401, 0.25, 0.7546], ["Ti", "2e", 0.7036, 0.25, 0.6802], ["Te", "2e", 0.0781, 0.25, 0.3585], ["Te", "2e", 0.5552, 0.25, 0.3656], ["Te", "2e", 0.7428, 0.25, 0.9696]], "relaxed_in": "r²SCAN+rVV10", "before_relaxation": {"source": "a calculated one from the Alexandria database", "space_group": "P2_1/m", "cell": {"a": 8.254, "b": 3.946, "c": 9.977, "beta": 109.59}, "sites": [["Cu", "2e", 0.0807, 0.25, 0.0955], ["Ga", "2e", 0.2695, 0.25, 0.7696], ["Ti", "2e", 0.7116, 0.25, 0.6817], ["Te", "2e", 0.0671, 0.25, 0.3513], ["Te", "2e", 0.5536, 0.25, 0.3745], ["Te", "2e", 0.7374, 0.25, 0.9585]]}}, "values": {"formation_energy_eV_per_atom": -0.43, "energy_above_hull_meV_per_atom": 127, "cohesive_energy_eV_per_atom": 3.7, "band_gap_eV": 0.0, "states_at_fermi_level_per_eV_per_atom": 0.1, "unenhanced_sommerfeld_coefficient_mJ_per_K2_per_mol_of_atoms": 0.24, "density_g_per_cm3": 6.34, "volume_Å3_per_atom": 24.6, "magnetic_order": "none", "formation_energy_with_spin_orbit_eV_per_atom": -0.423, "band_gap_with_spin_orbit_eV": 0.0, "states_at_fermi_level_with_spin_orbit_per_eV_per_atom": 0.11, "dimensions_of_bonding": 3, "is_polar": false, "nearest_neighbours_Å": {"Cu–Te": 2.57, "Ti–Te": 2.69, "Ga–Te": 3.04}, "neighbours": {"Cu": "4 Te (1 at 2.57, 2 at 2.62 and 1 at 2.66 Å), 2 Cu at 2.68 Å and 2 Ti at 3.07 Å [CuTe₄ tetrahedron, angles 96 to 119°]", "Ga": "7 Te at 3.04 to 3.61 Å [1 more Te at 4.03 Å]", "Ti": "6 Te at 2.69 to 2.88 Å and 2 Cu at 3.07 Å [TiTe₆ octahedron, angles 77 to 105°]", "Te1": "1 Cu at 2.57 Å, 2 Ti at 2.77 Å and 3 Ga (2 at 3.19 and 1 at 3.61 Å)", "Te2": "3 Ti (2 at 2.83 and 1 at 2.88 Å) and 2 Ga at 3.04 Å", "Te3": "3 Cu (2 at 2.62 and 1 at 2.66 Å), 1 Ti at 2.69 Å and 2 Ga at 3.26 Å"}, "shortest_distances_of_other_pairs_Å": {"Cu–Ga": 3.84, "Ga–Ga": 3.92, "Ti–Ti": 3.92}, "lowest_mixture_of_other_formulas": [{"formula": "TiTe2", "space_group": "P-3m1", "share_of_atoms": 0.5, "formation_energy_eV_per_atom": -0.83, "structure_is_from": "the Materials Project"}, {"formula": "Cu3Ga", "space_group": "P6_3/mmc", "share_of_atoms": 0.167, "formation_energy_eV_per_atom": -0.114, "structure_is_from": "the Materials Project"}, {"formula": "GaTe", "space_group": "C2/m", "share_of_atoms": 0.167, "formation_energy_eV_per_atom": -0.416, "structure_is_from": "the Materials Project"}, {"formula": "CuGaTe2", "space_group": "I-42d", "share_of_atoms": 0.167, "formation_energy_eV_per_atom": -0.32, "structure_is_from": "the Materials Project"}], "energy_above_that_mixture_meV_per_atom": 127}, "notes_on_the_results": {"notes": ["DFT reaches this structure both by itself and after a learned potential has taken the relaxation's first steps. No distortion of lower symmetry was looked for, except any that an order of spins or orbitals brings, so the crystal may be unstable against one.", "The states at the Fermi level are averaged over about 0.1 eV. Its bands overlap so little that this average may be what gives it most of them, so they and the Sommerfeld coefficient are only rough.", "Through its 4 Te, Cu shares edges with 2 Cu, 3 Ga and 2 Ti, and corners with 2 Cu (Cu–Te–Cu 97°), 3 Ga and 1 Ti. Through its 7 Te, Ga shares faces with 2 Ga, edges with 3 Cu, 2 Ga and 4 Ti, and corners with 3 Cu and 6 Ti. Through its 6 Te, Ti shares edges with 2 Cu, 4 Ga and 4 Ti, and corners with 1 Cu and 6 Ga.", "The formation energy is relative to fcc Cu, α-Ga, ω-Ti (lower in r²SCAN+rVV10 than its usual form) and trigonal Te.", "No lower state came from starting with parallel or opposed spins.", "Any gap is under 0.05 eV, as the valence and conduction bands touch or nearly do.", "With spin–orbit coupling it has no gap, as the valence and conduction bands overlap by at least 0.02 eV. Without it there is none, as they overlap by at least 0.02 eV. The two overlaps come from different k-points, so a change in them needn't all be the coupling's."], "on_the_method": {"known_error": "On compounds with a large volume per atom in our tests, it missed measured formation enthalpies by 0.06 eV per atom and volumes by 1.7% on average. Its competing phases and elements may have used any of our builds. Put on one zero, their energies agreed within 0.13 meV per atom in nine of ten, but about one magnetic run in fifty ended in another state."}}, "run_times": {"relaxation_and_ground_state": ["The learned potential PET-MAD, first guess at the structure, which DFT may not use (12 atoms): 15 s on 4 vCPUs (AMD EPYC).", "r²SCAN+rVV10 single point, 2 runs (12 atoms, 36 k-points, spin-polarised): 25 s each on 4 vCPUs (AMD EPYC).", "r²SCAN+rVV10 single point, 12 runs: from 7 s (12 atoms, 120 k-points, light settings) to 47 s (24 atoms, 60 k-points, spin-polarised, light settings) on 16 vCPUs (AMD EPYC), summing to 4.0 min.", "r²SCAN+rVV10 relaxation, 6 runs (12 atoms): from 10 s (36 k-points, 5 steps) to 33 s (140 k-points, 9 steps) on 16 vCPUs (AMD EPYC), summing to 2.1 min.", "r²SCAN+rVV10 single point with band energies, 3 runs (12 atoms, 168 k-points): from 12 s (bands at 42 k-points) to 23 s (bands at 236 k-points) on 16 vCPUs (AMD EPYC), summing to 47 s.", "r²SCAN+rVV10 single point with density of states (12 atoms, 70 k-points, 560-point k-mesh for the density of states): 30 s on 16 vCPUs (AMD EPYC).", "r²SCAN+rVV10+SOC single point with density of states (12 atoms, 70 k-points, 560-point k-mesh for the density of states): 4.4 min on 16 vCPUs (AMD EPYC).", "r²SCAN+rVV10+SOC single point with band energies (12 atoms, 70 k-points, bands at 15 k-points): 33 s on 16 vCPUs (AMD EPYC).", "Together these used 3.4 vCPU-hours."]}}